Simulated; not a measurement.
{"material": "amorphous Si₀.₇Hf₀.₃O₂ on InSb", "family": "amorphous insulators on silicon, germanium and other cubic channels", "design": {"channel": "InSb", "host": "Si", "guest": "Hf", "share": 0.3, "nitrogen": 0}, "what": "one cell of amorphous Si₀.₇Hf₀.₃O₂", "formula": "Hf11O74Si26", "method": "Quenched from the melt with the learned potential PET-MAD, which also gave the vibrations, and relaxed with its cell in r²SCAN (our DFT code). The gap with vibrations is from one snapshot, so its difference from the gap at rest is noisy. A gap is at Γ. It passes over one filled level for every 20 anions, and up to as many empty ones that are spread over fewer than ten atoms. The optical permittivity is from r²SCAN in VASP.", "check_against_measurements": {"summary": "This method failed its check, against internal photoemission from one group on 12 channels and photoemission from seven groups on silicon. Between channels, a change in the insulator's conduction edge over the channel's valence edge was 0.68 eV off (root mean square), where 0.5 was allowed and predicting no change gives 0.70. A change of insulator was 0.69 eV off for electrons, against 0.64, and 0.87 for holes, against 0.92. Without silica, both were about twice as far off as predicting no change. Against internal photoemission, the conduction edges of insulators other than silica lay 0.5 eV too low on silicon, on average, and 0.5 eV too high on germanium. Barriers for holes were 0.7 eV too high on average, and Al₂O₃'s and HfO₂'s on silicon 0.9 to 2.3 eV too high. Nine of the alloy channels weren't compared, SiGe among them. The channel's gap, which the barrier for electrons subtracts, is unchecked, as are the density, the permittivity and the bonds.", "properties": {}}, "caveats": ["By our own rule, a cell is partly crystallised if its cations' strongest Bragg peak is over half a perfect crystal's. Glassy ones have 0.15 to 0.4 of it, and some lie between.", "The hybrid's gaps of these glasses can miss those of real films by about 2 eV either way. Silica's is 9.9 eV against a measured 8.9 (Afanas'ev and Stesmans, 2000)."], "quench_ps": 13.8, "partly_crystallised": false, "density_g_cm3": 3.914, "optical_permittivity_zz": 2.563, "gap_ev": {"r2scan": 5.406, "hse06": 6.572, "dielectric_dependent_pbe0": 8.76, "dielectric_dependent_pbe0_with_vibrations": 8.235}, "cations": {"Hf": {"anions_around": 5.364, "median_bond_angstrom": 2.063}, "Si": {"anions_around": 4.0, "median_bond_angstrom": 1.621}}, "largest_force_left_ev_angstrom": 0.02, "structure_from_learned_potential": {"lattice_angstrom": [[11.865, 0.0, 0.0], [0.0, 11.865, 0.0], [0.0, 0.0, 11.865]], "sites_fractional": [["O", 0.6173, 0.6452, 0.8195], ["Hf", 0.7014, 0.5343, 0.3818], ["O", 0.898, 0.8904, 0.2801], ["O", 0.3797, 0.8886, 0.056], ["Hf", 0.878, 0.6992, 0.9406], ["O", 0.6672, 0.4372, 0.9064], ["Hf", 0.377, 0.1035, 0.3406], ["O", 0.5494, 0.8498, 0.8407], ["O", 0.1396, 0.8946, 0.3411], ["Si", 0.2104, 0.1859, 0.6751], ["O", 0.8838, 0.2556, 0.3029], ["O", 0.5977, 0.2546, 0.8052], ["O", 0.4727, 0.1676, 0.21], ["Si", 0.2181, 0.2219, 0.0922], ["O", 0.9712, 0.3466, 0.9865], ["O", 0.5774, 0.2709, 0.0346], ["O", 0.4198, 0.0293, 0.8982], ["Si", 0.7941, 0.1988, 0.2175], ["Hf", 0.1702, 0.7374, 0.3155], ["O", 0.3108, 0.2471, 0.7397], ["O", 0.5948, 0.4479, 0.4735], ["Hf", 0.9381, 0.8414, 0.712], ["Si", 0.9112, 0.5614, 0.6951], ["O", 0.7803, 0.7984, 0.824], ["Si", 0.7602, 0.5862, 0.144], ["O", 0.5212, 0.8127, 0.4614], ["O", 0.0311, 0.7113, 0.2344], ["O", 0.2752, 0.3065, 0.182], ["Hf", 0.0534, 0.9332, 0.9678], ["Si", 0.9651, 0.4625, 0.0624], ["O", 0.6935, 0.883, 0.3436], ["O", 0.6775, 0.2691, 0.2253], ["O", 0.1932, 0.2465, 0.5526], ["O", 0.3011, 0.7407, 0.2125], ["O", 0.3007, 0.4665, 0.3433], ["Si", 0.6797, 0.1575, 0.7559], ["O", 0.2342, 0.5038, 0.8243], ["Si", 0.7964, 0.9685, 0.3289], ["O", 0.0686, 0.8322, 0.6142], ["Si", 0.3237, 0.9825, 0.6081], ["O", 0.6574, 0.5475, 0.2224], ["Si", 0.382, 0.8464, 0.1848], ["Si", 0.3231, 0.9938, 0.9879], ["O", 0.9762, 0.5746, 0.9896], ["O", 0.0859, 0.2284, 0.7292], ["O", 0.0304, 0.5586, 0.7626], ["O", 0.8197, 0.6871, 0.2189], ["Si", 0.3586, 0.3626, 0.2735], ["Si", 0.5576, 0.8882, 0.3526], ["O", 0.1609, 0.455, 0.6196], ["O", 0.2038, 0.1113, 0.293], ["O", 0.6174, 0.4683, 0.6912], ["O", 0.5055, 0.8303, 0.2382], ["Si", 0.1788, 0.9871, 0.2475], ["O", 0.6917, 0.6722, 0.4674], ["O", 0.4063, 0.4316, 0.5898], ["O", 0.813, 0.5497, 0.794], ["O", 0.855, 0.1997, 0.0951], ["O", 0.3437, 0.0565, 0.4986], ["O", 0.8581, 0.4896, 0.3808], ["O", 0.2087, 0.6712, 0.6856], ["O", 0.0761, 0.3745, 0.4288], ["O", 0.9949, 0.1161, 0.947], ["Si", 0.1833, 0.7643, 0.5884], ["O", 0.9208, 0.19, 0.5891], ["O", 0.2106, 0.9444, 0.9275], ["Si", 0.551, 0.2691, 0.1702], ["Si", 0.5912, 0.7277, 0.5407], ["Si", 0.9766, 0.2185, 0.0382], ["O", 0.3637, 0.2765, 0.386], ["O", 0.8437, 0.4732, 0.1333], ["O", 0.6443, 0.7914, 0.6494], ["O", 0.0036, 0.7893, 0.8661], ["O", 0.286, 0.1046, 0.0625], ["O", 0.517, 0.0138, 0.3655], ["Hf", 0.0272, 0.3309, 0.582], ["Si", 0.6758, 0.5241, 0.8021], ["Si", 0.5027, 0.9737, 0.8046], ["Si", 0.5302, 0.4909, 0.5856], ["O", 0.7431, 0.6416, 0.0224], ["O", 0.1787, 0.6907, 0.4729], ["O", 0.5078, 0.6266, 0.5815], ["O", 0.3209, 0.9546, 0.2477], ["O", 0.0165, 0.9756, 0.8013], ["O", 0.8027, 0.1735, 0.8131], ["O", 0.4551, 0.3938, 0.9036], ["O", 0.8956, 0.6864, 0.6473], ["O", 0.222, 0.0514, 0.6762], ["O", 0.6194, 0.0419, 0.7915], ["Si", 0.1602, 0.5507, 0.7226], ["Hf", 0.3046, 0.3609, 0.8582], ["Hf", 0.2774, 0.3901, 0.494], ["Si", 0.8212, 0.0926, 0.5687], ["O", 0.2845, 0.8547, 0.5834], ["O", 0.7691, 0.0673, 0.2407], ["O", 0.9141, 0.4476, 0.6193], ["O", 0.1097, 0.9606, 0.132], ["O", 0.4812, 0.3818, 0.2156], ["O", 0.7047, 0.148, 0.6178], ["Si", 0.6484, 0.7738, 0.7854], ["Hf", 0.9675, 0.3975, 0.305], ["O", 0.9252, 0.8163, 0.0654], ["O", 0.0498, 0.4485, 0.1686], ["Hf", 0.9539, 0.1223, 0.7717], ["O", 0.2183, 0.2907, 0.9747], ["Si", 0.9186, 0.78, 0.2016], ["Si", 0.5765, 0.3349, 0.9148], ["O", 0.0839, 0.2072, 0.1226], ["O", 0.4346, 0.9733, 0.6872], ["O", 0.8223, 0.0344, 0.4474], ["O", 0.8656, 0.999, 0.661]]}, "structure_after_r2scan": {"lattice_angstrom": [[11.703, 0.108, 0.053], [0.108, 11.78, -0.296], [0.053, -0.296, 11.943]], "sites_fractional": [["O", 0.6104, 0.6502, 0.814], ["Hf", 0.6998, 0.5267, 0.3704], ["O", 0.9073, 0.8896, 0.2803], ["O", 0.3921, 0.8918, 0.0505], ["Hf", 0.8762, 0.6955, 0.9367], ["O", 0.6579, 0.4488, 0.9067], ["Hf", 0.3784, 0.1038, 0.3406], ["O", 0.5448, 0.8553, 0.8357], ["O", 0.1489, 0.8897, 0.3372], ["Si", 0.2182, 0.1922, 0.6799], ["O", 0.8873, 0.2452, 0.3104], ["O", 0.5978, 0.259, 0.8138], ["O", 0.474, 0.1682, 0.2078], ["Si", 0.2128, 0.2242, 0.0925], ["O", 0.9589, 0.3377, 0.986], ["O", 0.5881, 0.2791, 0.0416], ["O", 0.4152, 0.0355, 0.8942], ["Si", 0.7931, 0.1926, 0.2259], ["Hf", 0.1819, 0.7309, 0.3085], ["O", 0.3165, 0.2562, 0.7481], ["O", 0.5963, 0.445, 0.4673], ["Hf", 0.9359, 0.8384, 0.7114], ["Si", 0.9067, 0.5605, 0.6933], ["O", 0.7782, 0.7994, 0.8225], ["Si", 0.7495, 0.5976, 0.1379], ["O", 0.5237, 0.8129, 0.4572], ["O", 0.0425, 0.7077, 0.2269], ["O", 0.2706, 0.3089, 0.1845], ["Hf", 0.0542, 0.9284, 0.9673], ["Si", 0.9472, 0.4591, 0.0604], ["O", 0.6997, 0.8765, 0.3444], ["O", 0.6775, 0.2707, 0.2369], ["O", 0.2027, 0.2474, 0.5587], ["O", 0.3086, 0.7404, 0.1984], ["O", 0.2948, 0.472, 0.347], ["Si", 0.6829, 0.1599, 0.7628], ["O", 0.2303, 0.5137, 0.83], ["Si", 0.8, 0.9649, 0.331], ["O", 0.0655, 0.8259, 0.6085], ["Si", 0.3277, 0.9821, 0.6045], ["O", 0.6468, 0.5668, 0.2206], ["Si", 0.3898, 0.846, 0.1758], ["Si", 0.3253, 0.9922, 0.9858], ["O", 0.9688, 0.5679, 0.9889], ["O", 0.0897, 0.2333, 0.7341], ["O", 0.024, 0.5663, 0.7656], ["O", 0.8271, 0.6863, 0.2142], ["Si", 0.3555, 0.3649, 0.2763], ["Si", 0.562, 0.8855, 0.3502], ["O", 0.1568, 0.4551, 0.6265], ["O", 0.2012, 0.1109, 0.2989], ["O", 0.6138, 0.4665, 0.6874], ["O", 0.5122, 0.8279, 0.2332], ["Si", 0.1795, 0.9852, 0.2476], ["O", 0.6947, 0.6653, 0.4623], ["O", 0.4045, 0.4369, 0.5865], ["O", 0.8082, 0.5506, 0.7932], ["O", 0.85, 0.1926, 0.1018], ["O", 0.343, 0.0494, 0.4935], ["O", 0.8604, 0.4808, 0.3704], ["O", 0.2076, 0.6711, 0.6821], ["O", 0.0836, 0.3683, 0.4345], ["O", 0.9969, 0.1101, 0.9506], ["Si", 0.1861, 0.7609, 0.5843], ["O", 0.9265, 0.1841, 0.5948], ["O", 0.2141, 0.9349, 0.9277], ["Si", 0.5531, 0.2703, 0.1742], ["Si", 0.5928, 0.7276, 0.5357], ["Si", 0.9705, 0.2147, 0.0422], ["O", 0.3611, 0.2797, 0.3845], ["O", 0.8181, 0.4747, 0.1139], ["O", 0.6461, 0.7924, 0.6459], ["O", 0.0006, 0.7866, 0.8633], ["O", 0.2818, 0.1047, 0.0628], ["O", 0.5222, 0.0145, 0.3627], ["Hf", 0.0304, 0.3244, 0.5857], ["Si", 0.6688, 0.5262, 0.7996], ["Si", 0.503, 0.9799, 0.8003], ["Si", 0.5305, 0.4922, 0.5805], ["O", 0.7352, 0.6597, 0.0218], ["O", 0.1892, 0.6871, 0.4658], ["O", 0.5085, 0.6293, 0.5771], ["O", 0.3252, 0.9564, 0.2414], ["O", 0.0208, 0.9705, 0.8009], ["O", 0.8079, 0.1744, 0.8185], ["O", 0.4475, 0.3945, 0.9253], ["O", 0.8895, 0.6819, 0.643], ["O", 0.2283, 0.0566, 0.6783], ["O", 0.6229, 0.0447, 0.7952], ["Si", 0.1571, 0.5564, 0.7276], ["Hf", 0.2977, 0.3698, 0.8707], ["Hf", 0.2718, 0.3963, 0.495], ["Si", 0.824, 0.09, 0.5739], ["O", 0.2868, 0.8527, 0.5866], ["O", 0.7657, 0.0621, 0.2468], ["O", 0.9125, 0.4424, 0.6187], ["O", 0.1102, 0.9593, 0.1326], ["O", 0.4799, 0.3851, 0.2211], ["O", 0.7064, 0.1497, 0.6252], ["Si", 0.6466, 0.7762, 0.7809], ["Hf", 0.9779, 0.3828, 0.3079], ["O", 0.931, 0.813, 0.0644], ["O", 0.0294, 0.4471, 0.168], ["Hf", 0.9616, 0.1201, 0.7746], ["O", 0.2094, 0.2918, 0.9781], ["Si", 0.9274, 0.7769, 0.1974], ["Si", 0.5752, 0.3419, 0.9251], ["O", 0.0775, 0.2122, 0.1288], ["O", 0.4424, 0.9799, 0.6799], ["O", 0.8247, 0.0322, 0.4507], ["O", 0.8675, 0.9967, 0.6629]]}, "run_times": ["r²SCAN and HSE06 on the channel's crystal in our DFT code (8 atoms): 59 s on 16 vCPUs (AMD EPYC).", "melt, quench and vibrations of the glass with PET-MAD, 6 runs (111 atoms): 2,100 to 2,562 s each on 4 vCPUs (AMD EPYC).", "r²SCAN relaxation of the glass in our DFT code, 6 runs (111 atoms): 136 to 384 s each on 16 vCPUs (AMD EPYC, Intel Xeon).", "levels of the glass in our DFT code, once with HSE06 and twice with dielectric-dependent PBE0, 6 runs (111 atoms): 381 to 595 s each on 16 vCPUs (AMD EPYC, Intel Xeon).", "melt and quench of the insulator on the channel with PET-MAD, 10 runs (292 atoms): 833 to 1,866 s each on 16 vCPUs (AMD EPYC, Intel Xeon).", "r²SCAN relaxation of the stack in our DFT code, 10 runs (292 atoms): 406 to 2,003 s each on 16 vCPUs (AMD EPYC, Intel Xeon)."]}